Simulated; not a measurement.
{"formula": "SrZnIn2", "space_group": "Cmcm", "property": "orbital make-up of the electronic states", "method": {"name": "r²SCAN, with Löwdin's projections of the states", "program": "our DFT code", "known_error": "In our tests on 61 crystals, our DFT code and VASP agreed within 0.05 eV on a centre and 1 point on a share nine times in ten, but another choice of orbitals often changes a share by 10 to 60% of itself, and typically moves a centre by 0.1 eV, or by 0.3 for an early metal's d and 0.7 for a metal's p."}, "notes": ["Our DFT code projects the states on free atoms' orbitals, made orthogonal by Löwdin's method, and our own script averages over energy, so counts and shares are approximate.", "A shell's centre is the mean energy of the middle 80% of its filled states, over all its element's atoms, and its marks are the means around their 10% and 90% points. Its count includes its share of the bonds, so a formally empty shell has one too.", "In our tests against measurement (in arXiv:1505.05245 and arXiv:2007.11150), r²SCAN put the d states of Zn and Cd 1.6 to 3.2 eV too high.", "Energies are from the Fermi level, and states are counted down to −17 eV. A shell may have gaps between its marks, so its centre is a mean and needn't be a level. Weight in a distant band can pull a mark far out, and the centre too.", "Densities of states are of both spins, and are converged to about 5%, except beside narrow peaks and in dips. Those at the Fermi level are averaged over about 0.1 eV, so beside a steep edge they take in its tail.", "The rest of the states lies in shells that aren't named, such as most elements' outer s, or in no orbital, as between the atoms. Most metals' empty p shells aren't projected on, so their neighbours' counts and shares take in part of that weight.", "The empty d shell of Sr is projected on for the shares, and not for the counts.", "The d shell of Sr is wide enough to take in part of the neighbours' states, so its weight at the Fermi level can be too high.", "These states are calculated without spin–orbit coupling, which would split In 5p."], "structure": {"cell": {"a": 4.511, "b": 12.027, "c": 7.662}, "sites": [["Sr", "4c", 0, 0.0613, 0.25], ["Zn", "4c", 0, 0.7825, 0.25], ["In", "8f", 0, 0.3523, 0.0533]], "relaxed_in": "r²SCAN", "starting_structure": "a calculated one from the Alexandria database"}, "values": {"filled_shells": {"Zn 3d": {"electrons_per_atom": 10.0, "centre_eV": -7.71, "lower_mark_eV": -7.9, "upper_mark_eV": -7.6}, "In 5s": {"electrons_per_atom": 1.5, "centre_eV": -5.42, "lower_mark_eV": -8.3, "upper_mark_eV": -1.7}, "In 5p": {"electrons_per_atom": 2.7, "centre_eV": -2.58, "lower_mark_eV": -6.5, "upper_mark_eV": -0.6}}, "states_at_the_fermi_level_per_eV_per_atom": 0.32, "mean_states_per_eV_per_atom_in_ranges_from_the_fermi_level": {"−1.5 to 0 eV": 0.41, "−0.3 to 0 eV": 0.3, "0 to 0.3 eV": 0.39, "0 to 1.5 eV": 0.47}, "shares_at_the_fermi_level_percent": {"In 5p": 47, "Sr 4d": 31, "In 5s": 11, "Zn 3d": 1, "the rest": 11}, "states_at_the_fermi_level_per_eV_per_atom_of_its_element": {"Sr 4d": 0.39, "Zn 3d": 0.008, "In 5s": 0.071, "In 5p": 0.3}}, "ground_state": {"method": "r²SCAN", "program": "our DFT code", "energy_above_hull_meV_per_atom": 91, "magnetic_order": "none"}, "notes_on_the_results": {"notes": ["Within 1.5 eV of the Fermi level the density of states, per eV and atom and averaged over about 0.1 eV, is highest (0.69) at +1.30 eV. Within 1.5 eV of the Fermi level it is lowest (0.30) at −0.15 eV."]}, "run_times": {"this_property": ["Our DFT code, r²SCAN single point with density of states, 2 runs (8 atoms, 405 k-points, 2,304-point k-mesh for the density of states): 43 to 68 s each on 16 vCPUs (Intel Xeon).", "Of these, the runs added for the analysis of the shells (methods run: r²SCAN) used 11 vCPU-minutes.", "Of these, the runs added for the analysis of the Fermi level (methods run: r²SCAN) used 18 vCPU-minutes.", "A calculation may also rest on runs that weren't added for it."]}}